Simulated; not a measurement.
{"formula": "Ag2MgSiSe3S", "space_group": "Cm", "property": "Pockels effect", "method": {"name": "r²SCAN perturbation theory for χ⁽²⁾, the Raman tensors, the Born charges and the vibrations at Γ, in a clamped cell at 0 K and at low optical frequency", "program": "The DFT code, with our own scripts for combining those by Veithen, Gonze and Ghosez's formula", "known_error": "In our tests on three crystals whose gaps in r²SCAN are under 1.5 eV, CdSe's r was 0.9 times the measured one, GaAs's 1.4 times, and CuCl's had the wrong sign."}, "notes": ["r is in Voigt's notation, with x along a, y along b and z normal to both. Symmetry gives the entries that aren't listed, and all change sign in the inverted crystal.", "Each largest value is over all polarisations of the light and directions of the field. The field's sense, which isn't given, is the one that makes r positive, and its parts' signs follow that.", "A field E changes the refractive index n by −n³rE/2.", "The electrons' and the ions' parts are given for the six largest entries only.", "The remaining notes are on the crystal's structure and ground state.", "r²SCAN puts Cu's and Ag's filled d levels too high, so such a compound's gap is typically 0.6 to 1.1 eV too narrow, and can close."], "values": {"largest_r_pm_per_V": 2.15, "largest_n3r_pm_per_V": 32.8, "largest_n3r_over_the_permittivity_along_the_field_pm_per_V": 3.84, "of_the_largest_r": {"light_polarised": "at θ = 45° from z and φ = 0° from x", "field": "at θ = 64° from z and φ = 0° from x", "electrons_part_pm_per_V": 0.92, "ions_part_pm_per_V": 1.24, "clamped_permittivity_along_the_field": 8.55, "vibrations_that_give_most": [{"frequency_cm-1": 173, "part_pm_per_V": 0.5, "kinetic_energy": "80% on Se"}, {"frequency_cm-1": 44, "part_pm_per_V": 0.43, "kinetic_energy": "42% on Ag, 31% on Se, 13% on Mg and 11% on S"}, {"frequency_cm-1": 143, "part_pm_per_V": 0.3, "kinetic_energy": "62% on Se and 32% on Ag"}]}, "r_pm_per_V": {"r51": 1.96, "r42": -1.78, "r13": 1.26, "r23": -1.13, "r11": -0.33, "r62": 0.32, "r53": 0.28, "r31": 0.26, "r33": 0.09, "r21": 0.05}, "electrons_parts_pm_per_V": {"r51": 0.7, "r42": -0.84, "r13": 0.79, "r23": -0.93, "r11": -0.33, "r62": 0.16}, "ions_parts_pm_per_V": {"r51": 1.26, "r42": -0.93, "r13": 0.47, "r23": -0.19, "r11": 0.0, "r62": 0.16}, "refractive_indices_for_light_polarised": {"at θ = 84° from z and φ = 180° from x": 2.383, "along b": 2.411, "at θ = 6° from z and φ = 0° from x": 2.54}}, "structure": {"cell": {"a": 7.998, "b": 8.095, "c": 7.183, "beta": 123.52}, "sites": [["Ag", "4b", 0, 0.2327, 0], ["Mg", "2a", 0.4898, 0, 0.482], ["Si", "2a", 1.0006, 0, 0.4858], ["Se", "2a", 0.6573, 0, 0.2548], ["Se", "4b", 0.1082, 0.2273, 0.7121], ["S", "2a", 0.1167, 0, 0.2787]], "relaxed_in": "r²SCAN", "starting_structure": "a calculated one from the Open Quantum Materials Database"}, "ground_state": {"method": "r²SCAN", "program": "dft", "energy_above_hull_meV_per_atom": 53, "magnetic_order": "none"}, "notes_on_the_results": {"notes": ["The electrons' response keeps r²SCAN's own gap, which is about 1.4 eV on its k-mesh, though a mesh can miss the band edges. The cell is clamped, as above its acoustic resonances, so the part that a piezoelectric strain adds is left out.", "The product n³r is largest for about the same light and field as r.", "The ratio of n³r to the clamped permittivity along the field is largest for about the same light and field as r."]}, "run_times": {"this_property": ["r²SCAN DFPT Raman tensors and χ⁽²⁾ with their ground state (8 atoms, 4×4×4 k-mesh, 448-point k-mesh for the density and further k-points of its own for the field's response): 8.8 min on 16 vCPUs (AMD EPYC).", "r²SCAN DFPT Γ-point phonons, permittivity and Born charges with their ground state (8 atoms, 128 k-points, further k-points of its own for the field's response): 88 s on 16 vCPUs (AMD EPYC).", "Together these used 2.7 vCPU-hours."]}}